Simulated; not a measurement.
{"series": "Guests put into the same voids of amorphous W₄N, in which only the guest changes", "guest": "Mo", "host": "amorphous W₄N", "what": "One extra Mo atom, put in turn into each cell's roomiest void and the roomiest that lies 4.5 Å or more from that, and the lowest way that was found out of the place in which it comes to rest. That can be the site of a host atom, which it has pushed away. These are single hops, often uphill or with neighbours moving too, and not a path across the film.", "method": "Plane-wave PAW DFT in our DFT code, in neutral cells at the host's own lattice, with a Gaussian smearing of 0.1 eV and no vibrational terms. r²SCAN relaxed the atoms to about 0.025 eV/Å, and ran climbing-image elastic bands to 0.06, at the one k-point (¼, ¼, ¼) and without the program's default test that a top has only one unstable direction. Its energies are single points with a search for lower electronic states, on a shifted 2×2×2 mesh, with a smooth cutoff centred on 510 eV, and are extrapolated to no smearing. PBEsol and RPBE have the same structures, scaled to the host's volume in that functional, with no relaxation or search of their own, so a very low barrier can come out negative. They start from r²SCAN's state, or for a foreign guest from V to Ni afresh, with a moment on it.", "search": "The learned potential PET-MAD-S 1.6 let the guest fall, up to six times, to any lower state that it found within 2 Å or behind a barrier under 0.3 eV. It then pulled it in up to 16 directions until it rested in a well 2 Å or more away, and relaxed up to six of those paths. r²SCAN ran up to four of the lowest. From r²SCAN's start, another learned potential then made bands to up to 32 points around the guest, and r²SCAN ran up to three of the lowest. Where r²SCAN met a lower start, both searches proposed again from there, for up to six rounds in all. r²SCAN's lowest band from the last start that moves the guest 1.8 Å or more is given, with any that ends in a well preferred.", "definitions": "The solution energy is the cell's with the guest, less the host's and that of an atom of the guest's element. Where the host relaxed to a lower state once the guest was taken out, that state is the reference (host_settled_by_eV). The barrier is the path's top over its start, and the top over the element is the sum of those two. Any settling of the glass along the path counts in its top and end. Where the guest's resting place includes the chief moves of a still lower state, which the same cell reached once a guest was taken out in another run, that one is the reference (host_settled_in_another_run_by_eV). An element's reference is its crystal, relaxed in each functional: body-centred cubic Mo. A rate is (kT/h) exp(−barrier/kT), with that prefactor assumed, for a guest that is already at the start. It ignores the hop back, and so is no rate of diffusion. Neighbours lie within 0.45 Å of the sum of the two covalent radii. Charges and volumes are Bader's, and are null where the program warned of unstable basins at or beside the guest, and for Be, whose charges proved erratic. Moments are Hirshfeld's, and in a host that is otherwise no magnet a small one on the cell alone may be an artefact. atoms_near lists those within 3.6 Å of the guest, by their x, y and z from it in Å. band is at the one k-point, and gives each image's distance of the guest from its start in Å, and its energy in eV. Of the other bands, an unfinished one was usually stopped as too high, so its top is no saddle, and one to no well ends under 0.05 eV below its top. band's_warnings are the program's own codes. estimated_change_at_a_relaxed_volume_eV comes from the pressures and the bulk modulus, and isn't included in any value.", "lab_check": "This missed its check. It rests on three loose measurements of Cu's activation energy, with a mark of 25% on average. The last probably includes the energy of solution, and our mean top over the element is 58% under it. We found no value that we could use for amorphous Ta–N, Ta–Si–N, Ti–Si–N, W–N or a carbide. In 32 scored cases in metallic glasses the same barrier was on average 53% off, and too low in all. So these single hops' barriers and rates shouldn't be taken for those of long-range diffusion. No solution energy was checked.", "known_errors": "Sites differ, so in nitrides and carbides a case's mean solution energy has a standard error of about 0.24 eV (34% of its typical size), and its mean barrier one of 0.23 eV (18%). In other hosts those are 0.16 eV (26%) and 0.18 eV (16%). A missed path leaves a barrier too high, and a missed site leaves a solution energy too high and usually its barrier too low. A settling of the glass that no run exposed counts as binding, and leaves a solution energy too low. The later rounds of the search lowered the first round's top by over 0.1 eV in 161 of 791 voids. In 5% of hops the motion across the top is chiefly the host's, so the barrier of the guest's own step may differ. In 15 cases, a search twice as hard from another seed moved 90 solution energies by a mean of 0.24 eV (31% of their mean size): 22 down and 14 up by over 0.1 eV, and at worst by 2.0. It moved 88 barriers by a mean of 0.29 eV (22% of their mean size): 22 down and 24 up by over 0.1 eV, and at worst by 2.5. It moved those 15 cases' mean barriers by a mean of 0.16 eV (12% of their mean size). Going from the one k-point to the mesh moved 1309 barriers of voids and vacancies by a mean of 0.05 eV (5% of their mean size), and a 3×3×3 mesh then moved 16 voids' barriers by a mean of 0.02 eV (1% of their mean size). VASP's r²SCAN, on the same structures, differed from 23 barriers by a mean of 0.005 eV (0.5% of their mean size). The test of a top's order left 13 voids' barriers unchanged, 12 of them in metallic glasses. Three more, in trial cells of nitrides, gave no comparison, as the repeat found a lower start. No larger cell was tried.", "the_host": {"cells": "3 periodic cells with no surface, chosen from four or five for a low energy and no strong Bragg peak, though so small a cell can be partly ordered or demixed. Learned potentials quenched them from the melt (NEP89, under 1 GPa, at about 200 and 600 K/ps; PET-MAD-S 1.6 at about 1000 K/ps), with springs to keep hot anions from pairing. The learned PET-MAD-S 1.6 annealed each briefly and kept whichever of 550 or more local disturbances, swaps of unlike atoms among them, lowered it, and r²SCAN relaxed it to about zero stress. Such a glass can still settle further, and a deposited film can be more porous, less pure or crystalline.", "atoms_in_a_cell": {"N": 20, "W": 80}, "in_r²SCAN_without_spin": {"density_g_cm3": 17.42, "one_cell's_rough_bulk_modulus_GPa": 300, "states_at_the_Fermi_level_per_eV_and_atom": 0.53, "mean_Bader_charges_e": {"N": -1.56, "W": 0.39}}}, "over_the_voids": {"solution_energy_eV": {"count": 6, "mean": {"r²SCAN": 0.96, "PBEsol": 0.85, "RPBE": 0.9}, "r²SCAN's_range": [-0.3, 1.74], "r²SCAN's_standard_error": 0.32, "methods'_agreement_beyond_0.05_eV": {"on_each_member's_sign": {"agree": 5, "disagree": 0, "too_close_to_tell": 1}, "on_each_pair's_order": {"agree": 13, "disagree": 1, "too_close_to_tell": 1}}}, "barrier_eV": {"count": 6, "mean": {"r²SCAN": 1.67, "PBEsol": 1.65, "RPBE": 1.54}, "r²SCAN's_range": [0.74, 2.28], "r²SCAN's_standard_error": 0.21, "methods'_agreement_beyond_0.05_eV": {"on_each_member's_sign": {"agree": 6, "disagree": 0}, "on_each_pair's_order": {"agree": 12, "disagree": 1, "too_close_to_tell": 2}}}, "top_over_the_element_eV": {"count": 6, "mean": {"r²SCAN": 2.63, "PBEsol": 2.49, "RPBE": 2.44}, "r²SCAN's_range": [3.63], "r²SCAN's_standard_error": 0.38, "methods'_agreement_beyond_0.05_eV": {"on_each_member's_sign": {"agree": 6, "disagree": 0}, "on_each_pair's_order": {"agree": 14, "disagree": 0, "too_close_to_tell": 1}}}}, "voids": [{"cell": 1, "solution_energy_eV": {"r²SCAN": 1.74, "PBEsol": 1.58, "RPBE": 1.54}, "barrier_eV": {"r²SCAN": 1.54, "PBEsol": 1.4, "RPBE": 1.44}, "top_over_the_element_eV": {"r²SCAN": 3.27, "PBEsol": 2.98, "RPBE": 2.98}, "end_over_start_eV": {"r²SCAN": 0.97, "PBEsol": 0.87, "RPBE": 1.03}, "log10_of_the_hop's_rate_per_s": {"100 °C": {"r²SCAN": -7.8, "PBEsol": -6.0, "RPBE": -6.6, "spread": 1.8}, "400 °C": {"r²SCAN": 1.7, "PBEsol": 2.7, "RPBE": 2.4, "spread": 1.0}}, "in_r²SCAN": {"start's_distance_from_the_void_Å": 0.9, "at_the_start": {"neighbours": {"N": {"count": 1, "shortest_Å": 2.08, "mean_Å": 2.08}, "W": {"count": 12, "shortest_Å": 2.42, "mean_Å": 2.84}}, "charge_e": 0.09, "volume_Å³": 13.8, "moment_μB": 0.0, "atoms_near": "N -1.50 -1.44 0.07; W 1.94 0.04 1.45; W 1.93 0.19 -1.63; W -2.25 -0.11 -1.39; W -0.75 2.09 1.46; W -0.05 -2.34 -1.27; W -0.83 2.03 -1.61; W -2.45 -0.09 1.30; W -0.28 -2.34 1.48; W 2.05 2.29 -0.14; N 0.17 3.08 -0.13; W -0.21 -0.12 3.17; N -1.30 -1.43 -2.64; W -0.07 0.08 -3.29; W 2.45 -2.24 -0.15"}, "host_atoms_displaced_over_1_Å_at_the_start": {"N": 1}, "rise_in_the_cell's_pressure_on_insertion_GPa": 3.52, "estimated_change_at_a_relaxed_volume_eV": {"solution_energy": -0.2, "barrier": -0.01}, "at_the_top": {"neighbours": {"N": {"count": 2, "shortest_Å": 2.08, "mean_Å": 2.08}, "W": {"count": 12, "shortest_Å": 2.59, "mean_Å": 3.03}}, "charge_e": 0.66, "volume_Å³": 15.0, "moment_μB": 0.0}, "moving_most_across_the_top": "W, 2.9 Å from the guest", "at_the_end": {"neighbours": {"N": {"count": 2, "shortest_Å": 2.06, "mean_Å": 2.09}, "W": {"count": 12, "shortest_Å": 2.58, "mean_Å": 3.03}}, "charge_e": 0.64, "volume_Å³": 15.2, "moment_μB": 0.0}, "jump_Å": 2.1, "neighbours_left_behind": 5, "other_atoms_that_moved_over_1_Å": ["W 3.3", "N 1.3", "W 1.1"], "band": [[0.0, 0.0], [0.0, 0.04], [0.2, 0.47], [0.4, 0.41], [0.7, 1.04], [1.1, 1.36], [1.5, 1.49], [1.7, 1.36], [2.0, 1.61], [2.1, 1.39], [2.1, 1.03]], "other_bands'_tops_eV": ["3.45", "3.78 (unfinished)", "3.83 (unfinished)", "4.76 (unfinished)"], "moved_with_spin": false, "rise_in_the_cell's_pressure_from_start_to_top_GPa": 0.12}}, {"cell": 1, "took_the_site_of_a_host_atom": "W", "doubts": ["Some of these results are doubtful; see the notes after them."], "solution_energy_eV": {"r²SCAN": 1.5, "PBEsol": 1.43, "RPBE": 1.3}, "barrier_eV": {"r²SCAN": 1.98, "PBEsol": 1.84, "RPBE": 1.92}, "top_over_the_element_eV": {"r²SCAN": 3.48, "PBEsol": 3.27, "RPBE": 3.22}, "end_over_start_eV": {"r²SCAN": 1.49, "PBEsol": 1.37, "RPBE": 1.43}, "log10_of_the_hop's_rate_per_s": {"100 °C": {"r²SCAN": -13.8, "PBEsol": -12.0, "RPBE": -13.1, "spread": 1.8}, "400 °C": {"r²SCAN": -1.7, "PBEsol": -0.6, "RPBE": -1.2, "spread": 1.1}}, "in_r²SCAN": {"start's_distance_from_the_void_Å": 2.0, "at_the_start": {"neighbours": {"N": {"count": 1, "shortest_Å": 2.02, "mean_Å": 2.02}, "W": {"count": 11, "shortest_Å": 2.41, "mean_Å": 2.85}}, "charge_e": 0.32, "volume_Å³": 14.4, "moment_μB": 0.0, "atoms_near": "N 0.01 2.00 -0.32; W 1.40 -1.32 -1.46; W -1.73 -0.88 1.65; W -0.99 -2.57 -0.61; W 0.71 0.22 2.79; W -0.57 2.38 1.57; W 0.91 -2.41 1.37; W -2.76 -0.32 -0.94; W 2.04 2.09 0.27; W 0.98 1.77 -2.17; W -0.84 -0.49 -2.86; W 2.76 -0.32 1.24; N -1.22 0.89 2.82; N -2.55 1.73 -1.23"}, "host_atoms_displaced_over_1_Å_at_the_start": {"N": 1, "W": 2}, "rise_in_the_cell's_pressure_on_insertion_GPa": 3.65, "estimated_change_at_a_relaxed_volume_eV": {"solution_energy": -0.21, "barrier": 0.03}, "at_the_top": {"neighbours": {"N": {"count": 2, "shortest_Å": 2.18, "mean_Å": 2.24}, "W": {"count": 11, "shortest_Å": 2.54, "mean_Å": 2.94}}, "charge_e": 0.23, "volume_Å³": 15.5, "moment_μB": 0.0}, "moving_most_across_the_top": "W, 4.3 Å from the guest", "at_the_end": {"neighbours": {"N": {"count": 1, "shortest_Å": 2.07, "mean_Å": 2.07}, "W": {"count": 12, "shortest_Å": 2.41, "mean_Å": 2.93}}, "charge_e": 0.28, "volume_Å³": 14.8, "moment_μB": 0.0}, "jump_Å": 2.03, "neighbours_left_behind": 5, "other_atoms_that_moved_over_1_Å": ["W 1.7", "W 1.4", "N 1.0"], "band": [[0.0, 0.0], [0.4, 0.4], [0.9, 1.06], [1.3, 1.16], [1.4, 1.28], [1.4, 1.18], [1.5, 1.4], [1.6, 1.81], [1.6, 1.67], [1.8, 1.66], [2.0, 1.33]], "other_bands'_tops_eV": ["1.81", "2.68 (unfinished)", "2.89 (unfinished)", "3.80 (unfinished)", "3.81 (unfinished)", "3.22 (unfinished)"], "moved_with_spin": false, "rise_in_the_cell's_pressure_from_start_to_top_GPa": -0.26}, "notes_on_the_results": {"doubts": ["The motion across the top is chiefly that of other atoms, so the barrier of the hopping atom's own step may differ."]}}, {"cell": 2, "solution_energy_eV": {"r²SCAN": 1.35, "PBEsol": 1.59, "RPBE": 1.34}, "barrier_eV": {"r²SCAN": 2.28, "PBEsol": 2.02, "RPBE": 2.09}, "top_over_the_element_eV": {"r²SCAN": 3.63, "PBEsol": 3.61, "RPBE": 3.43}, "end_over_start_eV": {"r²SCAN": 0.56, "PBEsol": 0.58, "RPBE": 0.49}, "log10_of_the_hop's_rate_per_s": {"100 °C": {"r²SCAN": -17.9, "PBEsol": -14.4, "RPBE": -15.3, "spread": 3.5}, "400 °C": {"r²SCAN": -3.9, "PBEsol": -2.0, "RPBE": -2.5, "spread": 1.9}}, "host_settled_in_another_run_by_eV": {"r²SCAN": 0.29}, "in_r²SCAN": {"start's_distance_from_the_void_Å": 0.9, "at_the_start": {"neighbours": {"N": {"count": 1, "shortest_Å": 2.11, "mean_Å": 2.11}, "W": {"count": 12, "shortest_Å": 2.52, "mean_Å": 2.89}}, "charge_e": 0.24, "volume_Å³": 14.2, "moment_μB": 0.0}, "host_atoms_displaced_over_1_Å_at_the_start": {"N": 2, "W": 2}, "rise_in_the_cell's_pressure_on_insertion_GPa": 3.79, "estimated_change_at_a_relaxed_volume_eV": {"solution_energy": -0.3, "barrier": -0.04}, "at_the_top": {"neighbours": {"N": {"count": 1, "shortest_Å": 2.16, "mean_Å": 2.16}, "W": {"count": 12, "shortest_Å": 2.4, "mean_Å": 2.97}}, "charge_e": 0.29, "volume_Å³": 14.7, "moment_μB": 0.0, "atoms_near": "N -0.73 2.01 0.33; W -1.61 -1.71 -0.49; W 1.58 1.84 0.23; W 0.86 -1.75 -1.86; W 1.17 -1.93 1.58; W -2.10 0.94 1.64; W 0.21 0.30 2.85; W -0.31 2.62 -1.62; W -1.51 -0.22 -2.80; W 1.07 0.74 -2.92; W 3.02 -0.25 -1.30; W 3.00 -0.07 1.43; W -1.35 -2.60 2.02"}, "moving_most_across_the_top": "the guest", "at_the_end": {"neighbours": {"N": {"count": 1, "shortest_Å": 2.16, "mean_Å": 2.16}, "W": {"count": 13, "shortest_Å": 2.55, "mean_Å": 2.92}}, "charge_e": 0.31, "volume_Å³": 13.8, "moment_μB": 0.0}, "jump_Å": 2.46, "neighbours_left_behind": 5, "other_atoms_that_moved_over_1_Å": ["W 2.2", "W 2.1", "W 1.9", "W 1.6", "N 1.3", "W 1.2"], "band": [[0.0, 0.0], [0.0, 1.17], [0.1, 1.27], [0.6, 1.68], [0.0, 1.13], [0.5, 1.43], [1.1, 1.07], [1.5, 2.26], [2.1, 1.67], [2.4, 1.0], [2.5, 0.58]], "other_bands'_tops_eV": ["3.66", "4.37 (unfinished)", "4.91 (unfinished)"], "moved_with_spin": false, "rise_in_the_cell's_pressure_from_start_to_top_GPa": 0.26}}, {"cell": 2, "solution_energy_eV": {"r²SCAN": 1.19, "PBEsol": 1.04, "RPBE": 0.98}, "barrier_eV": {"r²SCAN": 0.74, "PBEsol": 0.87, "RPBE": 0.75}, "top_over_the_element_eV": {"r²SCAN": 1.93, "PBEsol": 1.91, "RPBE": 1.73}, "end_over_start_eV": {"r²SCAN": 0.41, "PBEsol": 0.58, "RPBE": 0.41}, "log10_of_the_hop's_rate_per_s": {"100 °C": {"r²SCAN": 2.9, "PBEsol": 1.1, "RPBE": 2.8, "spread": 1.8}, "400 °C": {"r²SCAN": 7.6, "PBEsol": 6.6, "RPBE": 7.5, "spread": 1.0}}, "in_r²SCAN": {"start's_distance_from_the_void_Å": 1.0, "at_the_start": {"neighbours": {"N": {"count": 2, "shortest_Å": 2.03, "mean_Å": 2.09}, "W": {"count": 10, "shortest_Å": 2.5, "mean_Å": 2.87}}, "charge_e": 0.49, "volume_Å³": 14.5, "moment_μB": 0.0, "atoms_near": "N -1.78 0.95 -0.27; N 2.14 0.14 -0.16; W 1.74 -0.20 1.78; W -0.47 1.90 -1.72; W -0.76 -2.60 -0.45; W 2.04 -1.94 -0.41; W -2.50 -0.10 1.38; W -0.02 -2.09 1.96; W 2.06 2.18 0.09; W 2.10 0.33 -2.18; N -0.56 -1.77 -2.43; W -2.27 -0.60 -2.00; W -1.24 2.73 0.94; N -2.70 -2.16 -0.58"}, "host_atoms_displaced_over_1_Å_at_the_start": {"W": 1}, "rise_in_the_cell's_pressure_on_insertion_GPa": 4.47, "estimated_change_at_a_relaxed_volume_eV": {"solution_energy": -0.31, "barrier": -0.06}, "at_the_top": {"neighbours": {"N": {"count": 2, "shortest_Å": 2.1, "mean_Å": 2.26}, "W": {"count": 10, "shortest_Å": 2.44, "mean_Å": 2.94}}, "charge_e": 0.38, "volume_Å³": 15.0, "moment_μB": 0.0, "atoms_near": "N -1.67 0.06 -1.27; N 2.27 -0.35 -0.73; W 1.99 -0.71 1.22; W -0.99 2.37 0.41; W -2.41 -0.86 0.53; W -0.30 1.31 -2.24; W 2.29 1.70 -0.45; W 0.24 -2.63 1.33; W 0.56 1.49 2.51; W -0.56 -3.10 -1.04; W 2.23 -2.41 -0.99; W 2.32 -0.12 -2.73"}, "moving_most_across_the_top": "the guest", "at_the_end": {"neighbours": {"N": {"count": 1, "shortest_Å": 2.25, "mean_Å": 2.25}, "W": {"count": 8, "shortest_Å": 2.46, "mean_Å": 2.71}}, "charge_e": 0.07, "volume_Å³": 15.5, "moment_μB": 0.0}, "jump_Å": 2.18, "neighbours_left_behind": 7, "other_atoms_that_moved_over_1_Å": [], "band": [[0.0, 0.0], [0.3, 0.4], [0.8, 0.71], [1.3, 0.55], [1.6, 0.5], [1.9, 0.62], [2.2, 0.45]], "other_bands'_tops_eV": ["0.71", "1.10", "3.64 (unfinished)", "5.43 (unfinished)"], "moved_with_spin": false, "rise_in_the_cell's_pressure_from_start_to_top_GPa": 0.39}}, {"cell": 3, "solution_energy_eV": {"r²SCAN": -0.3, "PBEsol": -0.52, "RPBE": -0.09}, "barrier_eV": {"PBEsol": 2.06, "RPBE": 1.61}, "top_over_the_element_eV": {"PBEsol": 1.54, "RPBE": 1.52}, "end_over_start_eV": {"PBEsol": 0.48, "RPBE": 0.2}, "log10_of_the_hop's_rate_per_s": {"100 °C": {"r²SCAN": -10.9, "PBEsol": -15.0, "RPBE": -8.9, "spread": 6.1}, "400 °C": {"r²SCAN": 0.0, "PBEsol": -2.3, "RPBE": 1.1, "spread": 3.4}}, "host_settled_by_eV": {"r²SCAN": 0.29}, "in_r²SCAN": {"start's_distance_from_the_void_Å": 0.5, "at_the_start": {"neighbours": {"N": {"count": 5, "shortest_Å": 2.08, "mean_Å": 2.2}, "W": {"count": 10, "shortest_Å": 2.73, "mean_Å": 3.0}}, "charge_e": 1.18, "volume_Å³": 12.5, "moment_μB": 0.0}, "host_atoms_displaced_over_1_Å_at_the_start": {"W": 2}, "rise_in_the_cell's_pressure_on_insertion_GPa": 1.75, "estimated_change_at_a_relaxed_volume_eV": {"solution_energy": -0.05, "barrier": -0.14}, "at_the_top": {"neighbours": {"N": {"count": 3, "shortest_Å": 1.98, "mean_Å": 2.05}, "W": {"count": 9, "shortest_Å": 2.58, "mean_Å": 3.02}}, "charge_e": 0.96, "volume_Å³": 14.0, "moment_μB": 0.0, "atoms_near": "N -1.98 0.12 0.01; N 2.02 -0.28 -0.32; N 0.19 1.57 1.41; W -1.04 -2.34 -0.26; W 2.17 1.60 0.40; W -1.58 2.18 0.58; N 0.12 -2.51 1.33; W -0.48 1.97 -2.11; W 1.80 -2.14 -0.96; W -0.42 -1.11 -2.78; N 1.50 1.91 -2.16; W -2.76 -0.33 1.71; W -2.97 0.67 -1.51; W -1.00 -1.84 2.91"}, "moving_most_across_the_top": "the guest", "at_the_end": {"neighbours": {"N": {"count": 3, "shortest_Å": 2.08, "mean_Å": 2.14}, "W": {"count": 8, "shortest_Å": 2.53, "mean_Å": 2.82}}, "charge_e": 0.74, "volume_Å³": 13.9, "moment_μB": 0.0}, "jump_Å": 2.76, "neighbours_left_behind": 9, "other_atoms_that_moved_over_1_Å": [], "band": [[0.0, 0.0], [0.0, 0.21], [0.1, 0.18], [0.4, 0.87], [0.9, 1.51], [1.2, 1.56], [1.6, 1.72], [2.2, 0.63], [2.3, 0.25], [2.5, 0.25], [2.8, 0.22]], "other_bands'_tops_eV": ["1.73", "1.73", "2.30 (unfinished)", "3.03 (unfinished)", "3.14 (unfinished)"], "moved_with_spin": false, "rise_in_the_cell's_pressure_from_start_to_top_GPa": 1.69}}, {"cell": 3, "solution_energy_eV": {"r²SCAN": 0.27, "PBEsol": -0.02, "RPBE": 0.33}, "barrier_eV": {"r²SCAN": 1.71, "PBEsol": 1.68, "RPBE": 1.44}, "top_over_the_element_eV": {"r²SCAN": 1.98, "PBEsol": 1.66, "RPBE": 1.77}, "end_over_start_eV": {"r²SCAN": 1.18, "PBEsol": 1.23, "RPBE": 1.01}, "log10_of_the_hop's_rate_per_s": {"100 °C": {"r²SCAN": -10.2, "PBEsol": -9.8, "RPBE": -6.5, "spread": 3.7}, "400 °C": {"r²SCAN": 0.3, "PBEsol": 0.6, "RPBE": 2.4, "spread": 2.1}}, "in_r²SCAN": {"start's_distance_from_the_void_Å": 0.6, "at_the_start": {"neighbours": {"N": {"count": 3, "shortest_Å": 2.08, "mean_Å": 2.14}, "W": {"count": 10, "shortest_Å": 2.56, "mean_Å": 2.91}}, "charge_e": 0.69, "volume_Å³": 13.9, "moment_μB": 0.0, "atoms_near": "N -0.47 -0.21 2.02; N 1.32 -0.92 -1.37; N 1.83 0.63 1.08; W -1.22 2.02 -0.98; W -2.36 0.39 1.34; W 1.29 0.90 -2.26; W 0.93 -2.59 -0.37; W 2.89 -0.38 -0.16; W -2.26 -1.82 -0.48; W 0.74 1.77 2.30; W 1.54 -1.19 2.28; W -1.22 -2.14 1.97; W -1.33 0.07 -3.00"}, "host_atoms_displaced_over_1_Å_at_the_start": {"N": 2, "W": 3}, "rise_in_the_cell's_pressure_on_insertion_GPa": 1.84, "estimated_change_at_a_relaxed_volume_eV": {"solution_energy": -0.05, "barrier": -0.1}, "at_the_top": {"neighbours": {"N": {"count": 1, "shortest_Å": 2.09, "mean_Å": 2.09}, "W": {"count": 11, "shortest_Å": 2.47, "mean_Å": 2.99}}, "charge_e": 0.41, "volume_Å³": 16.1, "moment_μB": 0.0, "atoms_near": "N 1.49 -0.55 1.36; W 1.05 -0.69 -2.12; W -2.17 1.21 -0.73; N -0.77 -1.49 2.20; W 0.39 0.47 2.72; W -0.17 2.85 -0.11; W 2.46 1.28 1.08; W 2.51 -1.67 0.09; W -2.52 -0.95 1.38; W -2.01 1.71 1.82; W -1.66 -1.25 -2.58; W 1.80 2.20 -1.71; N 1.54 -2.57 -1.44; W -0.41 1.40 -3.03"}, "moving_most_across_the_top": "the guest", "at_the_end": {"neighbours": {"N": {"count": 1, "shortest_Å": 2.12, "mean_Å": 2.12}, "W": {"count": 11, "shortest_Å": 2.42, "mean_Å": 2.92}}, "charge_e": 0.18, "volume_Å³": 15.1, "moment_μB": 0.0}, "jump_Å": 2.17, "neighbours_left_behind": 8, "other_atoms_that_moved_over_1_Å": [], "band": [[0.0, 0.0], [0.1, 0.1], [0.1, 0.23], [0.3, 0.37], [0.6, 1.01], [0.9, 1.57], [1.4, 1.78], [1.6, 1.73], [1.9, 1.74], [2.1, 1.39], [2.2, 1.1]], "other_bands'_tops_eV": ["1.78", "1.96 (unfinished)", "3.47 (unfinished)", "4.06 (unfinished)"], "moved_with_spin": false, "rise_in_the_cell's_pressure_from_start_to_top_GPa": 1.39}}], "run_times": ["a search for paths on the learned potential PET-MAD-S 1.6 (101 atoms): 3,828 s on 16 vCPUs (AMD EPYC).", "r²SCAN relaxations and elastic bands in our DFT code, for a guest in a void, 24 runs (101 atoms): 27 to 138 s each on one H200.", "searches for saddles and their ends with a learned potential, and not DFT, 11 runs (101 atoms): 42 to 173 s each on one shared H100.", "a search for paths on the learned potential PET-MAD-S 1.6, 7 runs (101 atoms): 1,619 to 3,683 s each on 4 vCPUs (AMD EPYC).", "searches for lower electronic states, and single points in r²SCAN, PBEsol and RPBE, in our DFT code, 10 runs (100 to 101 atoms): 28 to 108 s each on one H200.", "r²SCAN relaxation of an element's crystal in our DFT code (1 atoms): 9 s on 8 vCPUs (AMD EPYC).", "PBEsol relaxation of an element's crystal in our DFT code (1 atoms): 7 s on 8 vCPUs (AMD EPYC).", "RPBE relaxation of an element's crystal in our DFT code (1 atoms): 6 s on 8 vCPUs (AMD EPYC)."]}